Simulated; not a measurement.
{"series": "O2* → 2 O* on Ir(211)", "what_changes": "the layer that covers the face", "about": "These values are gathered from the members' own records, and the series may have further members that aren't given here. A pair of members is compared in the methods that have both. The methods disagree on it if two put it in opposite orders, each by more than any stated margin, and it's otherwise too close to tell if one is within that margin. Signs are counted likewise. A percentage is null where the mean size is within the margin. Agreement between methods doesn't show that they're right.", "quantities": [{"quantity": "the top above the free molecule, in eV", "methods_and_checks": ["Plane-wave PAW DFT. rev-vdW-DF2 made the structures and vibrations, from starts that learned potentials proposed, and r²SCAN+rVV10, optB88-vdW and RPBE are single points on those structures. optB88-vdW is close kin to rev-vdW-DF2, so their agreement shows little. RPBE has no dispersion, so it binds large fragments too weakly, to the slab and to each other. A star marks what is adsorbed. Energies are electronic, with no zero-point energy unless they say so. PET-MAD ran with D3 dispersion. A covered cell keeps its whole layer, and no barrier to getting through that is counted. Against 15 barriers of small molecules on Ru, Rh, Ir and NiAl, derived from measurements (three are those of functionals that match molecular beams, one of them RPBE), the mean absolute error was 0.41 eV (46% of the mean size) in rev-vdW-DF2, 0.50 (55%) in r²SCAN+rVV10, 0.35 (39%) in optB88-vdW and 0.16 (18%) in RPBE. On average rev-vdW-DF2 put the 7 from the gas 0.56 eV (77%) too low, the 5 splittings on the surface 0.29 eV (31%) too low and the 3 recombinations 0.28 eV (22%) too high. In rev-vdW-DF2, 29 differences between them of over 0.2 eV (0.87 on average) were 58% off, and 86% had the right sign. So rev-vdW-DF2 missed our pass mark (0.2 eV and 25%, with differences under 50% off and 85% right in sign). RPBE met it. Trends between faces are barely tested. No measured case had a halogen, a precursor or a large ligand, or was on Mo or a silicide. That check is of clean faces. Among spectators only two values were checked, water's binding among O on Ru and CO's barrier to burning among O on Rh (with 0.44 of a layer, against the measured 0.5), and the mean absolute error was 0.18 eV (20% of the mean size) in rev-vdW-DF2, 0.33 (37%) in r²SCAN+rVV10, 0.18 (21%) in optB88-vdW and 0.27 (30%) in RPBE. These are too few for a pass."], "members": [{"member": "none", "rev-vdW-DF2": -2.56, "r²SCAN+rVV10": -2.49, "optB88-vdW": -2.58, "RPBE": -1.97}, {"member": "(Cp)*, 3 in the cell, or 1.6 a nm² (Cp is cyclopentadienyl, C5H5)", "note": "Its own record lists doubts.", "rev-vdW-DF2": -2.6, "r²SCAN+rVV10": -2.54, "optB88-vdW": -2.64, "RPBE": -2.0}, {"member": "(EtCp)*, 3 in the cell, or 1.6 a nm² (EtCp is ethylcyclopentadienyl, C7H9)", "note": "In DFT a rough band between a minimum of the reactants and one of the products showed no saddle above both, so the top is the highest minimum on it.", "rev-vdW-DF2": -2.67, "r²SCAN+rVV10": -2.63, "optB88-vdW": -2.71, "RPBE": -2.04}, {"member": "(MeCp)*, 3 in the cell, or 1.6 a nm² (MeCp is methylcyclopentadienyl, C6H7)", "note": "In DFT a rough band between a minimum of the reactants and one of the products showed no saddle above both, so the top is the highest minimum on it. Its own record lists doubts.", "rev-vdW-DF2": -2.66, "r²SCAN+rVV10": -2.61, "optB88-vdW": -2.69, "RPBE": -2.03}, {"member": "acac*, 3 in the cell, or 1.6 a nm² (acac is acetylacetonate, C5H7O2)", "note": "In DFT a rough band between a minimum of the reactants and one of the products showed no saddle above both, so the top is the highest minimum on it. Its own record lists doubts. ", "rev-vdW-DF2": -2.48, "r²SCAN+rVV10": -2.42, "optB88-vdW": -2.52, "RPBE": -2.04}, {"member": "hfac*, 3 in the cell, or 1.6 a nm² (hfac is hexafluoroacetylacetonate, C5HO2F6)", "note": "Its own record lists doubts.", "rev-vdW-DF2": -2.79, "r²SCAN+rVV10": -2.74, "optB88-vdW": -2.73, "RPBE": -2.23}, {"member": "CH2CHCH2*, 2 in the cell, or 1.8 a nm²", "note": "In DFT a rough band between a minimum of the reactants and one of the products showed no saddle above both, so the top is the highest minimum on it. Its own record lists doubts.", "rev-vdW-DF2": -2.6, "r²SCAN+rVV10": -2.54, "optB88-vdW": -2.63, "RPBE": -1.91}, {"member": "O*, 10 in the cell, or 9.1 a nm²", "note": "Its own record lists doubts. ", "r²SCAN+rVV10": -0.88, "optB88-vdW": -0.89, "RPBE": 0.18}]}]}